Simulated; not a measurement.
{"formula": "Y3Fe2Al3O12", "space_group": "Ia-3d", "property": "lattice thermal conductivity", "of": {"temperature_K": 600}, "method": {"name": "the phonons' Boltzmann equation with three-phonon, four-phonon and isotope scattering but none by spins, and wave-like tunnelling between branches, on forces from r²SCAN+U", "program": "The DFT code, phono3py 4.13 and FourPhonon 1.3, with our own scripts for the force constants", "known_error": "In our test of r²SCAN near 300 K on 44 crystals that are bonded in three dimensions, it lay typically 13% above single crystals' measured values and 50% above polycrystals', and one in ten was off by a factor of 2. None of those was a metal or a magnet, or held hydrogen."}, "notes": ["The crystal is taken as perfectly ordered, and any mixing of its elements on one kind of site, as in a solid solution, would usually lower the conductivity, and greatly if their masses differ widely.", "The conductivity is a mean over directions, for the perfect lattice as it is at 0 K, whether or not that survives to this temperature.", "The force constants were fitted to the forces in 18 randomly displaced supercells, with Born charges found by perturbation theory with PBEsol+U, on the crystal as relaxed in that, with a U of 3.5 eV on Fe.", "The strongest bonds set the cubic forces' share, which says little of a loosely held atom.", "The carriers' medians are weighted by the heat that each mode carries, and that of the free path needn't be the product of the other two. These medians follow whichever modes still carry the heat, so more scattering can raise them.", "Branches are counted from the lowest at each wavevector.", "The phonons' mesh has 125 wavevectors, and a listed mode's share of the heat is that of all its equivalent wavevectors together. The modes nearest Γ also stand for the longer waves that the mesh misses, so their shares, and those of the lowest frequencies, depend on the mesh.", "Tunnelling between branches is in the conductivity, and is left out of the shares of the heat and of the medians.", "The heat capacity and the diffusivity too are the vibrations' alone.", "Wavevectors q are in the reciprocal axes of the conventional cell.", "The remaining notes are on the crystal's structure and ground state.", "In our tests on oxides, the gap in r²SCAN with a U missed measured ones by 0.5 eV on average, and was about as often too wide as too narrow.", "r²SCAN+U can choose the wrong magnetic order, or give one to a crystal that really has none."], "values": {"conductivity_W_per_m_K": 3.7, "isotopically_pure_conductivity_W_per_m_K": 4.0, "conductivity_in_100_nm_grains_W_per_m_K": 2.9, "frequency_below_which_heat_is_carried_in_100_nm_grains_cm-1": {"50%": 66, "90%": 229}, "percent_of_heat_by_the_lowest_three_branches_in_100_nm_grains": 74, "lattice_thermal_diffusivity_mm2_per_s": 1.1, "isochoric_heat_capacity_MJ_per_m3_K": 3.33, "heat_carriers": {"median_free_path_nm": 34, "median_speed_km_per_s": 4.1, "median_lifetime_ps": 7.4, "percent_of_heat_capacity_that_carries_half_the_heat": 0.26}, "frequency_below_which_heat_is_carried_cm-1": {"50%": 59, "90%": 171}, "percent_of_heat_by_frequency_cm-1": {"0 to 50": 35, "50 to 100": 44, "100 to 150": 9, "150 to 200": 4, "200 to 250": 2, "250 to 300": 1, "300 to 350": 1, "over 350": 4}, "percent_of_heat_by_branch": {"1": 36, "2": 23, "3": 24, "4": 1, "5": 1, "6": 1, "7 to 240": 14}, "modes_that_carry_the_most_heat": [{"branch": 1, "at": "q = (1/5, 1/5, 0)", "equivalent_wavevectors": 12, "frequency_cm-1": 34, "speed_km_per_s": 4.3, "lifetime_ps": 32, "percent_of_heat": 18.4}, {"branch": 3, "at": "q = (1/5, 1/5, 0)", "equivalent_wavevectors": 12, "frequency_cm-1": 61, "speed_km_per_s": 7.7, "lifetime_ps": 7.9, "percent_of_heat": 14.3}, {"branch": 2, "at": "q = (1/5, 1/5, 0)", "equivalent_wavevectors": 12, "frequency_cm-1": 35, "speed_km_per_s": 4.4, "lifetime_ps": 16, "percent_of_heat": 9.4}, {"branch": 1, "at": "q = (2/5, 1/5, 1/5)", "equivalent_wavevectors": 24, "frequency_cm-1": 58, "speed_km_per_s": 4.0, "lifetime_ps": 8.5, "percent_of_heat": 6.4}, {"branch": 2, "at": "q = (2/5, 1/5, 1/5)", "equivalent_wavevectors": 24, "frequency_cm-1": 58, "speed_km_per_s": 4.1, "lifetime_ps": 6.6, "percent_of_heat": 5.1}, {"branch": 3, "at": "q = (2/5, 1/5, 1/5)", "equivalent_wavevectors": 24, "frequency_cm-1": 102, "speed_km_per_s": 5.8, "lifetime_ps": 3.1, "percent_of_heat": 4.7}, {"branch": 1, "at": "q = (3/5, 1/5, 0)", "equivalent_wavevectors": 24, "frequency_cm-1": 72, "speed_km_per_s": 3.6, "lifetime_ps": 6.7, "percent_of_heat": 3.6}, {"branch": 2, "at": "q = (2/5, 0, 0)", "equivalent_wavevectors": 6, "frequency_cm-1": 47, "speed_km_per_s": 4.1, "lifetime_ps": 16, "percent_of_heat": 3.5}], "heat_capacity_weighted_anharmonic_linewidth_percent_of_frequency": 3.5, "cubic_forces_at_classical_thermal_displacements_percent_of_harmonic": 20, "four_phonon_percent_of_heat_carrying_phonons_scattering": 6, "tunnelling_percent_of_conductivity": 32}, "structure": {"cell": {"a": 12.197}, "sites": [["Y", "24c", 0.125, 0, 0.25], ["Fe", "16a", 0, 0, 0], ["Al", "24d", 0.375, 0, 0.25], ["O", "96h", 0.0311, 0.0549, 0.654]], "relaxed_in": "r²SCAN+U (U = 2.5 eV on Fe)", "starting_structure": "a calculated one from the Open Quantum Materials Database"}, "ground_state": {"method": "r²SCAN+U", "program": "dft", "energy_above_hull_meV_per_atom": 5, "magnetic_order": "antiferromagnetic"}, "notes_on_the_results": {"notes": ["The forces are those of the antiferromagnetic state that was calculated, at 0 K. Its spins then have less symmetry than the crystal, so the fit averages the force constants over their domains, and misses the harmonic forces by 0.3%. Heat that the spins carry is left out, and so is their scattering of phonons. That scattering would lower the lattice's part, above all where the spins are disordered. In our test at 300 K, MnF₂, MnO and MnTe, and NiO and Fe₂O₃ with a U, came out at 0.7 to 1.4 times their measured conductivities, but Cr₂O₃ at 3.4 times.", "The conductivity would be 4% higher without four-phonon scattering, and unchanged in the relaxation-time approximation.", "Our own correction for the longest sound waves, which phono3py's mesh samples poorly, gives 15% of the conductivity.", "The grains' walls are taken to scatter every phonon. The conductivity in grains includes 1.2 W/(m K) of tunnelling, which was calculated again with the walls' scattering added to the modes' widths.", "Tunnelling isn't calculated again for the mean values without four-phonon scattering and with one isotope of each element, but is held at 1.2 W/(m K).", "By the fitted force constants, the lowest optical mode at Γ is 108 cm⁻¹, with 72% of its kinetic energy on Y and 18% on Fe; and the lowest mode of the waves that double the cell, at N, is 80 cm⁻¹, moving the atoms mostly across the wavevector, with 49% of its kinetic energy on Y, 23% on O, 18% on Fe and 10% on Al. A mode can be low because its atoms are heavy, so these shares needn't show which atom is held most loosely.", "A separate calculation of its harmonic spectrum, by frozen waves, found no imaginary mode at its own wavevectors."]}, "run_times": {"this_property": ["Drawing of randomly displaced supercells: 6 s on 4 vCPUs (AMD EPYC).", "r²SCAN+U single point, 22 runs (spin-polarised): from 38 s (240 atoms, 2 k-points) to 6.5 min (400 atoms, 2 k-points) on 16 vCPUs, summing to 50 min.", "PBEsol+U single point, 2 runs (80 atoms, spin-polarised): 23 s (45 k-points) and 31 s (3×3×3 k-mesh) on 16 vCPUs.", "PBEsol+U relaxation (80 atoms, 3×3×3 k-mesh, spin-polarised, 6 steps): 28 s on 16 vCPUs (AMD EPYC).", "PBEsol+U single point with band energies, 2 runs (80 atoms, 45 k-points, spin-polarised): 50 s (bands at 15 k-points) and 68 s (bands at 11 k-points) on 16 vCPUs.", "PBEsol+U DFPT permittivity and Born charges with their ground state (80 atoms, 3×3×3 k-mesh, further k-points of its own for the field's response, spin-polarised): 7.9 min on 16 vCPUs (Intel Xeon).", "phono3py and FourPhonon, phonon Boltzmann transport with three-phonon scattering and randomly sampled four-phonon processes, after a fit of force constants to given forces (80 atoms, 125 three-phonon q-points): 11 min on 32 vCPUs (AMD EPYC).", "Together these used 22 vCPU-hours."]}}